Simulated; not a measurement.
{"property": "core-level binding energies and their shifts (XPS)", "surface": "Ru(0001), with a quarter layer of O in hcp hollows (2×2)", "species": "HfBr4 (hafnium tetrabromide), adsorbed whole. Its Hf is bonded to 1 O and 2 Ru of the surface; 2 of its Br are each bonded to 3 Ru of the surface; 1 of its Br is bonded to 1 Ru of the surface. Within the slab 2 Ru–O bonds opened and 1 Ru–O bond formed.", "structure_from": "r²SCAN+rVV10 in our DFT code relaxed it, after a search with a learned potential. It's the lowest structure found in which the adsorbate stays whole, and its reactions, which may lead lower, weren't searched for. In that functional it lies at -3.42 eV from the clean slab and the free adsorbate.", "series": ["Core levels after adsorption of compounds of Hf on Ru(0001), with a quarter layer of O in hcp hollows (2×2), changing the ligands", "Core levels after adsorption of the compounds MBr4 on Ru(0001), with a quarter layer of O in hcp hollows (2×2), changing the central atom M", "Core levels after adsorption of HfBr4 on metals with adsorbed O, changing the metal, with its usual cover of O", "Core levels after adsorption of HfBr4 on the metals, nitrides and oxides that meet in selective deposition, changing the surface", "Core levels after adsorption of HfBr4 on Ru(0001), changing how the surface is ended"], "slab": "The slab was cut from the bulk crystal, with 4 atomic layers. The lowest 2 are held at the bulk's places. Here its cell has 64 Ru, 4 O, Hf and 4 Br in all, on 1.01 nm², which makes 0.99 of the added species per nm².", "definition": "A binding energy is the energy that takes one electron out of that atom's core shell, with the other electrons relaxed and the nuclei held, as in the main line of an X-ray photoelectron spectrum (XPS). It counts from the Fermi level. For a shift from a gas, the clean face's work function is added. A shift is this line less the other, so that a positive one is a higher binding energy. Its initial-state part is the change in the depth of the shell's Kohn–Sham level without a hole, and its final-state part is the rest, which is negative where the hole is better screened. Satellites, multiplets and vibrations are left out.", "method": "Plane-wave PAW DFT in VASP 6.6.1, in r²SCAN, RPBE and PBEsol, all on that one structure, with a cutoff of 450 eV, real-space projectors, Gaussian smearing of 0.15 eV, a shifted 3×3 mesh, and the Coulomb kernel cut off across the vacuum. The PAW files are Ru, O, Hf_sv_GW and Br_GW. Each energy is the difference of two self-consistent total energies, with and without the hole (ΔSCF). The hole is spherical and has no spin, and the rest of the core is frozen. The runs have no spin. The electron goes to the Fermi level. Our own classical correction, for a charge and its mirror image with the calculated dipole, takes out the repulsion of the hole's periodic images. Charges are Bader's, from critic2, and count the hole's own. They're only a rough guide to a shift, since a hole makes its atom's basin swell, and the border between two atoms of one element moves easily. So a species' gain of Bader electrons overstates what the hole draws from the slab, most of all where its atom is bonded to the surface. A bond here is a distance within about 0.4 Å of the sum of two covalent radii.", "scale": "The calculation gives only differences, so each functional is made to match one measured line of each element, which no shift depends on: Hf 4f7/2 at 14.2 eV from the Fermi level in hafnium (as given by the X-Ray Data Booklet); Br 3d5/2 at 77.36 eV in HBr gas (as given by Beach, 1985); Ru 3d5/2 at 280 eV from the Fermi level in ruthenium (as given by the X-Ray Data Booklet); O 1s at 539.9 eV in H2O gas (as given by Ozaki et al., 2016).", "known_errors": "Our lab check was on faces of metals, clean and with atoms or small molecules. r²SCAN missed 19 measured shifts of the substrate's own top atoms by 0.07 eV on average, or 20% of their mean size (RPBE by 0.06 eV and PBEsol by 0.06 eV), and by 0.1 at most, and had the right sign in 15 of the 15 of 0.2 eV or more. It missed 34 binding energies by 0.20 eV on average, or 0.05% (RPBE by 0.26 eV and PBEsol by 0.27 eV), and by 0.7 at most. In a change of those from one species or surface to another it missed by 0.29 eV, or 23% of the changes' mean size. That met our own marks. It had no case like this one, with such a species on this sort of substrate, so these values' errors may be larger. A transition metal's own line in a compound is less sure: r²SCAN missed 6 measured shifts of Ti, Cr, Fe and Co between gases by 0.45 eV on average, or 18% (HSE06 by 0.30 eV). The scale of Hf is set in a metallic crystal, and carries over to other materials less well. On such scales r²SCAN's binding energies of gases were off from measurements by -0.1 to +0.1 eV for Sn, -1.2 to -0.3 eV for Ti, -1.1 to -0.3 eV for Cr, +0.3 to +0.4 eV for Fe and +0.2 to +0.9 eV for Co (at most 0.3%), and no other element was tested. A distance between such a line and another element's has that error too, and shifts between like compounds should be surer. On the molecules by which we chose the PAW files, r²SCAN's shifts differed on average from those of all-electron PySCF, whose whole core relaxes, by 0.04 eV for Hf (2%; 3 molecules; 0.25 eV in the final-state part alone), 0.08 eV for Br (3%; 4 molecules; 0.01 eV in the final-state part alone), 0.34 eV for Ru (5%; 3 molecules; 0.07 eV in the final-state part alone) and 0.03 eV for O (2%; 8 molecules; 0.05 eV in the final-state part alone). In tests on Al, Cu or Ru, a line moved by 0.02 eV on average and 0.07 at most with the holes twice as far apart, at the same coverage (6 holes, in PBEsol); by 0.01 eV on average and 0.02 at most with a finer k-mesh (6 holes, in PBEsol); by 0.04 eV on average and 0.14 at most with a cutoff of 600 eV and exact projectors (6 holes, in r²SCAN). At the top of a tall species the holes' distance moved one by 0.11 eV. No thicker slab of a metal was tested. No shift of a surface species from a free molecule was checked against measurements, and such a one also has the error of the face's vacuum level. The lines are for this coverage, and include the field of the species in the other cells. In three PBEsol tests outside metals, a quarter of the coverage moved a line by 0.14 to 0.37 eV, or 14 to 27% of the species' change to the vacuum level. A line also depends on its structure: bonds 0.02 Å shorter moved one molecule's Hf 4f by 0.22 eV.", "doubts_on_the_structure": ["It counts as whole, but has 1 Br–Hf bond stretched by over 18%, and so has gone part of the way to a reaction."], "substrate": {"about": "Its own lines are of a hole in a supercell of 96 atoms of the bulk crystal, at the slab's calculated lattice. The scales' crystals have lattices of their own, so even a pure metal's line can differ a little from the one that sets its scale.", "binding_energy_eV": {"Ru 3d5/2": {"r²SCAN": 279.99, "RPBE": 280.0, "PBEsol": 279.99}}, "clean_face's_work_function_eV": {"r²SCAN": 5.21, "RPBE": 5.02, "PBEsol": 5.3}, "work_function_with_the_species_in_r²SCAN_eV": 5.33}, "lines": [{"line": "Hf 4f7/2", "atom": "Hf1", "which_is": "Hf in HfBr4, bonded to 4 Br, and to O and 2 Ru of the surface", "atoms_like_it_with_itself": 1, "bond_lengths_ang": {"Br": [2.49, 2.64, 2.74, 2.93], "surface O": [1.92], "surface Ru": [3.08, 3.11]}, "height_over_the_clean_face's_outermost_heavy_atom_ang": 1.3, "binding_energy_eV": {"r²SCAN": 15.81, "RPBE": 15.61, "PBEsol": 15.52}, "shifts": [{"from": "free HfBr4's Hf bonded to 4 Br", "eV": {"r²SCAN": -2.86, "RPBE": -2.84, "PBEsol": -2.67}, "initial-state_part_in_r²SCAN_eV": -0.39, "final-state_part_in_r²SCAN_eV": -2.47}], "in_r²SCAN": {"bader_charge_without_and_with_the_hole_e": [2.14, 1.89], "species'_gain_of_bader_electrons_with_the_hole": 1.06, "correction_for_the_hole's_images_already_included_eV": 0.0}}, {"line": "Br 3d5/2", "atom": "Br2", "which_is": "Br in HfBr4, bonded to Hf, and to 3 Ru of the surface", "atoms_like_it_with_itself": 2, "bond_lengths_ang": {"Hf": [2.93], "surface Ru": [2.6, 2.71, 2.84]}, "height_over_the_clean_face's_outermost_heavy_atom_ang": 1.1, "binding_energy_eV": {"r²SCAN": 69.36, "RPBE": 69.43, "PBEsol": 69.44}, "shifts": [{"from": "free HfBr4's Br bonded to Hf", "eV": {"r²SCAN": -1.61, "RPBE": -1.64, "PBEsol": -1.44}, "initial-state_part_in_r²SCAN_eV": 1.15, "final-state_part_in_r²SCAN_eV": -2.76}], "in_r²SCAN": {"bader_charge_without_and_with_the_hole_e": [-0.41, 0.03], "species'_gain_of_bader_electrons_with_the_hole": 0.65, "correction_for_the_hole's_images_already_included_eV": -0.01}}, {"line": "Br 3d5/2", "atom": "Br3", "which_is": "Br in HfBr4, bonded to Hf, and to Ru of the surface", "atoms_like_it_with_itself": 1, "bond_lengths_ang": {"Hf": [2.64], "surface Ru": [2.63]}, "height_over_the_clean_face's_outermost_heavy_atom_ang": 1.4, "binding_energy_eV": {"r²SCAN": 69.0, "RPBE": 69.09, "PBEsol": 69.07}, "shifts": [{"from": "free HfBr4's Br bonded to Hf", "eV": {"r²SCAN": -1.97, "RPBE": -1.98, "PBEsol": -1.81}, "initial-state_part_in_r²SCAN_eV": 0.45, "final-state_part_in_r²SCAN_eV": -2.42}], "in_r²SCAN": {"bader_charge_without_and_with_the_hole_e": [-0.5, 0.03], "species'_gain_of_bader_electrons_with_the_hole": 0.6, "correction_for_the_hole's_images_already_included_eV": -0.02}}, {"line": "Br 3d5/2", "atom": "Br4", "which_is": "Br in HfBr4, bonded to Hf", "atoms_like_it_with_itself": 1, "bond_lengths_ang": {"Hf": [2.49]}, "height_over_the_clean_face's_outermost_heavy_atom_ang": 3.8, "binding_energy_eV": {"r²SCAN": 68.75, "RPBE": 68.86, "PBEsol": 68.82}, "shifts": [{"from": "free HfBr4's Br bonded to Hf", "eV": {"r²SCAN": -2.22, "RPBE": -2.21, "PBEsol": -2.06}, "initial-state_part_in_r²SCAN_eV": -0.45, "final-state_part_in_r²SCAN_eV": -1.77}], "in_r²SCAN": {"bader_charge_without_and_with_the_hole_e": [-0.57, 0.05], "species'_gain_of_bader_electrons_with_the_hole": 0.74, "correction_for_the_hole's_images_already_included_eV": -0.19}}, {"line": "Ru 3d5/2", "atom": "Ru5", "which_is": "surface Ru bonded to 9 Ru, and to Br and Hf of the species", "atoms_like_it_with_itself": 2, "bond_lengths_ang": {"Ru": "2.58 to 2.85", "species Br": [2.68], "species Hf": [3.11]}, "height_over_the_clean_face's_outermost_heavy_atom_ang": -1.2, "binding_energy_eV": {"r²SCAN": 279.77, "RPBE": 279.79, "PBEsol": 279.8}, "shifts": [{"from": "the substrate's own line", "eV": {"r²SCAN": -0.22, "RPBE": -0.21, "PBEsol": -0.19}, "initial-state_part_in_r²SCAN_eV": -0.21, "final-state_part_in_r²SCAN_eV": -0.01}], "in_r²SCAN": {"bader_charge_without_and_with_the_hole_e": [-0.03, -0.3], "correction_for_the_hole's_images_already_included_eV": 0.0}}, {"line": "O 1s", "atom": "O6", "which_is": "surface O bonded to 2 Ru, and to Hf of the species", "atoms_like_it_with_itself": 1, "bond_lengths_ang": {"Ru": [2.14, 2.2], "species Hf": [1.92]}, "height_over_the_clean_face's_outermost_heavy_atom_ang": 0.5, "binding_energy_eV": {"r²SCAN": 529.96, "RPBE": 530.02, "PBEsol": 530.24}, "in_r²SCAN": {"bader_charge_without_and_with_the_hole_e": [-1.05, -0.72], "correction_for_the_hole's_images_already_included_eV": -0.01}}, {"line": "Ru 3d5/2", "atom": "Ru7", "which_is": "surface Ru bonded to O and 9 Ru, and to Br of the species", "atoms_like_it_with_itself": 3, "bond_lengths_ang": {"O": [2.0], "Ru": "2.58 to 2.82", "species Br": [2.84]}, "height_over_the_clean_face's_outermost_heavy_atom_ang": -1.2, "binding_energy_eV": {"r²SCAN": 280.08, "RPBE": 280.07, "PBEsol": 280.08}, "shifts": [{"from": "the substrate's own line", "eV": {"r²SCAN": 0.08, "RPBE": 0.07, "PBEsol": 0.08}, "initial-state_part_in_r²SCAN_eV": 0.18, "final-state_part_in_r²SCAN_eV": -0.1}], "in_r²SCAN": {"bader_charge_without_and_with_the_hole_e": [0.29, -0.03], "range_of_the_like_atoms'_initial-state_shifts_from_this_one_eV": [-0.08, 0.01], "correction_for_the_hole's_images_already_included_eV": 0.0}}, {"line": "Ru 3d5/2", "atom": "Ru8", "which_is": "surface Ru bonded to 9 Ru, and to Br of the species", "atoms_like_it_with_itself": 2, "bond_lengths_ang": {"Ru": "2.56 to 2.74", "species Br": [2.68]}, "height_over_the_clean_face's_outermost_heavy_atom_ang": -1.2, "binding_energy_eV": {"r²SCAN": 279.56, "RPBE": 279.6, "PBEsol": 279.63}, "shifts": [{"from": "the substrate's own line", "eV": {"r²SCAN": -0.43, "RPBE": -0.4, "PBEsol": -0.37}, "initial-state_part_in_r²SCAN_eV": -0.38, "final-state_part_in_r²SCAN_eV": -0.05}], "in_r²SCAN": {"bader_charge_without_and_with_the_hole_e": [0.06, -0.22], "range_of_the_like_atoms'_initial-state_shifts_from_this_one_eV": [0.0, 0.09], "correction_for_the_hole's_images_already_included_eV": 0.0}}], "agreement_of_the_functionals": {"shifts_whose_sign_they_agree_on": 6, "shifts_whose_sign_they_disagree_on": 0, "other_shifts_within_0.1_eV_of_zero_in_one_or_more": 1, "their_mean_span": "0.12 eV, or 9% of the shifts' mean size"}, "clean_face's_top_atoms'_binding_energies_in_r²SCAN_eV": ["O bonded to 3 Ru, 0.0 Å deep: 530.12", "Ru bonded to O and 9 Ru, 1.1 Å deep: 280.10", "Ru bonded to 9 Ru, 1.2 Å deep: 279.49", "Ru bonded to 12 Ru, 3.2 Å deep: 280.20"], "structure": {"about": "In Å, with z along the outward normal. The atoms with lines are numbered, and the rest of the species and the slab's nearest atoms follow.", "cell_ang": [[10.788, 0.0, 0.0], [-5.394, 9.343, 0.0], [0.0, 0.0, 22.0]], "atoms": ["Hf1 0.00 0.00 0.00", "Br2 -2.65 -1.23 -0.24", "Br3 2.17 1.50 0.13", "Br4 -0.14 -0.41 2.46", "Ru5 -0.30 1.89 -2.46", "O6 0.55 -1.66 -0.77", "Ru7 -4.27 -0.53 -2.46", "Ru8 -2.93 1.84 -2.52", "Br -1.66 2.18 -0.18", "O -5.69 0.29 -1.32", "Ru 1.12 -0.58 -2.53", "Ru -0.21 -2.78 -2.50", "Ru -4.33 2.62 -4.52", "Ru -1.60 2.62 -4.56", "Ru -4.28 -2.06 -4.53", "Ru -2.96 0.27 -4.56", "Ru -1.53 4.15 -2.47", "Ru 1.08 2.61 -4.54", "Ru -1.66 -0.53 -2.54", "Ru 1.01 4.13 -2.46", "Ru -2.96 -2.80 -2.44", "Ru 2.39 1.79 -2.48", "Ru -5.65 0.26 -4.57", "Ru -0.25 0.28 -4.55", "Ru -4.39 4.12 -2.44", "Ru -5.66 -2.85 -2.54", "Ru -5.66 1.92 -2.44", "Ru -8.32 -2.76 -2.48", "Ru -7.07 -0.57 -2.47", "O -8.36 -4.38 -1.34", "O 2.43 4.88 -1.31"]}, "run_times": ["the ground state of a slab in VASP, in PBEsol and then RPBE and then r²SCAN (73 atoms): 1,506 s on 16 vCPUs (AMD EPYC).", "a core hole of a slab in VASP, in PBEsol and then RPBE and then r²SCAN, 8 runs (73 atoms): 1,595 to 2,942 s each on 16 vCPUs (AMD EPYC, Intel Xeon)."]}